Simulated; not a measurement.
{"material": "amorphous SiO₂/largely crystalline HfO₂ with an oxide layer of 50% B and 50% Sc, at 10.9×10¹⁴ cations/cm²", "family": "thinner and thicker dipole layers between amorphous silica and largely crystalline hafnia", "design": {"dopant": "Sc", "codopant": "B", "share": 50, "cations": 12}, "added_cations_1e14_per_cm2": {"B": 5.44, "Sc": 5.44}, "method": "Learned potentials made this structure. NEP89 quenched the two films, and PET-MAD relaxed them, and then, with every mass set to 25 u, melted the middle of the stack at 5000 K, held it at 3200 K for 4.5 ps, cooled it to 1400 K in 9 ps and then to 100 K, and relaxed it. r²SCAN at 500 eV (PAW, Γ point, dipole correction) then relaxed it for up to 12 steps, towards 0.12 eV/Å. Atoms tagged 0 stayed where the potentials put them, and those tagged 2 moved as one body. The undoped stacks' and crystalline oxides' values were calculated beforehand in the DFT code, with the same PAW files. A threshold shift is the vacuum step of a blank, which is the same stack with a layer of HfO₂, less this stack's. The blank's layer has as many cations as this one. What HSE06 adds to the blank is taken from a blank with eight. No cell was tested for whether bonds still join the silica to the hafnia.", "check_against_measurements": "At this dose the method failed its check. With La, Al and Y, mean shifts from the blank were 0.37 V off, where predicting no shift gives 0.29, though the three came out in the measured order. From the stack with no layer, which wasn't the check's zero, they were 0.20 V off. The measured values were interpolated or scaled from other doses, and the other elements and quantities are unchecked at this one. No measured shift was compared for B. Measured with Sc alone, in other stacks: −0.05 V for a whole film of its oxide, with fixed charge taken out (Adachi et al., ECS Transactions 11(4), 157, 2007).", "limits": "There is no silicon channel, gate metal or fixed charge, and the layer was put at the interface by hand. The potentials have no explicit long-range electrostatics. PET-MAD's energies favour large dipoles more than r²SCAN's do, so it probably exaggerates differences between layers. The slab's free faces can set its gap. The melt's height is fixed by an assumed volume for each oxide, which the added thickness mostly repeats.", "note": "This is one small glass. Its step scatters from glass to glass by 0.6 to 1.2 V, depending on the layer, so only the mean of many is a prediction. A state's shares are as the DFT code divides it among the atoms, and another division would give other shares.", "zero_of_the_shifts": "The blank only adds HfO₂ to HfO₂, which should shift nothing, yet its vacuum step lies 0.41 ± 0.05 V from that of the stack with no layer, for an unknown cause. So the zero of these shifts is unsure by about that much, and those from the blank were mostly more negative than the measured ones. This layer's mean shift is negative from the blank and positive from the stack with no layer, so the calculation doesn't show which way it moves a threshold.", "threshold_shift_of_all_cells_V": {"mean": -0.246, "standard_error": 0.081, "cells": 127, "mean_from_the_stack_with_no_layer": 0.161}, "r2SCAN": {"vacuum_step_hafnia_less_silica_eV": -0.096, "slab_gap_eV": 3.679, "highest_filled_state_shares": {"Si": 0.0, "O": 0.95, "Hf": 0.04, "Sc": 0.0, "B": 0.0}, "lowest_empty_state_shares": {"Si": 0.01, "O": 0.25, "Hf": 0.22, "Sc": 0.51, "B": 0.02}, "threshold_shift_V": -1.756, "largest_force_left_eV_per_angstrom": 0.097, "dopants": {"B": {"effective_coordination_number": 2.89, "oxygen_bond_angstrom": 1.371, "share_of_its_oxygens_on_Si": 0.28, "share_of_its_oxygens_on_Hf": 0.67}, "Sc": {"effective_coordination_number": 4.71, "oxygen_bond_angstrom": 2.076, "share_of_its_oxygens_on_Si": 0.46, "share_of_its_oxygens_on_Hf": 0.68}}, "Si_O_Si_bridges": 39, "oxygens_on_one_Si": 18, "O_O_bonds": 0}, "structure_from_the_learned_potentials": {"cell_angstrom": [10.5, 10.5, 30.0], "elements": "Si O O O O O O Si O Si O O Si O Si Si O O O O O O O Si O Si Si Si O Si O O Si O Si O O O Si Si O O O O O O Si Si O O O O O O Si Si O O O O O Si Si O O O O Si O Si O Si Hf O O Hf O O Hf Hf Hf O O Hf O O Hf O O O O O O Hf Hf O O Hf O O O O O O O O Hf O O Hf O O Hf Hf O O Hf O O O O O O Hf O Hf O O O Hf O O O Hf Hf Hf Hf O O O O O Hf Hf O O Sc Sc O B O Sc O O Sc O O B B O O Sc O B O Sc B B O O O O O O", "tags": "111010101010111010011001010101100011111010010110000111001101001101000001211112221112221121212212111211121112221221221211222121111212212121212222111111111111111111111111111111", "positions_angstrom": [[6.76, 3.645, 11.66], [2.325, 1.198, 14.547], [6.15, 2.007, 16.168], [4.388, 4.452, 6.276], [2.878, 2.648, 11.919], [7.135, 4.186, 6.209], [2.316, 5.2, 11.281], [8.097, 5.47, 6.585], [7.316, 2.325, 12.437], [2.338, 1.19, 6.021], [6.515, 0.94, 10.008], [5.652, 2.505, 7.654], [5.656, 7.436, 9.846], [7.058, 6.616, 10.032], [7.072, 0.726, 16.575], [0.326, 8.301, 8.646], [9.562, 6.458, 12.065], [5.387, 7.601, 8.254], [7.51, 8.94, 7.187], [7.716, 10.312, 15.415], [6.19, 5.181, 15.776], [2.685, 3.723, 7.989], [7.8, 0.941, 7.778], [1.747, 3.705, 11.3], [9.202, 10.196, 5.632], [5.907, 10.389, 11.115], [0.176, 9.542, 5.963], [1.685, 8.908, 11.201], [9.549, 5.746, 5.884], [4.146, 2.09, 11.023], [2.004, 10.454, 11.469], [5.148, 8.707, 5.992], [6.307, 1.23, 8.426], [0.181, 9.492, 7.578], [0.921, 0.687, 15.284], [5.265, 3.24, 11.105], [9.578, 8.057, 9.727], [4.484, 6.563, 10.535], [7.346, 5.191, 9.297], [5.132, 10.328, 6.249], [8.19, 1.24, 17.637], [1.743, 5.409, 6.049], [5.978, 4.854, 8.49], [0.245, 8.738, 11.906], [0.517, 6.892, 7.856], [3.603, 1.894, 9.522], [3.416, 6.385, 11.749], [0.481, 6.482, 6.282], [0.49, 7.967, 5.496], [2.345, 2.781, 5.563], [3.814, 0.568, 5.703], [5.777, 8.883, 10.605], [1.612, 8.61, 9.594], [0.574, 3.36, 12.403], [2.765, 4.144, 6.418], [6.256, 7.944, 6.924], [7.667, 4.014, 10.359], [6.743, 4.912, 12.619], [8.501, 5.274, 8.16], [4.5, 0.592, 11.479], [6.557, 0.323, 5.586], [7.849, 10.387, 6.517], [9.563, 6.198, 13.685], [8.166, 8.609, 12.117], [1.267, 0.123, 5.391], [1.265, 2.924, 9.931], [5.297, 0.058, 7.874], [2.272, 2.344, 8.734], [1.971, 1.234, 7.604], [5.749, 4.013, 7.1], [7.004, 6.656, 6.305], [9.428, 7.955, 11.379], [9.93, 2.194, 24.174], [6.09, 2.602, 18.892], [7.799, 4.176, 20.892], [6.686, 7.315, 19.31], [1.646, 0.273, 20.984], [3.532, 3.943, 24.6], [2.09, 7.441, 23.078], [4.681, 5.691, 24.166], [1.824, 3.401, 16.622], [6.076, 10.3, 17.524], [9.694, 8.9, 18.793], [9.928, 5.693, 24.182], [5.93, 5.692, 22.581], [5.972, 0.441, 24.548], [1.119, 2.09, 20.355], [5.628, 5.509, 18.717], [8.781, 7.444, 24.609], [3.136, 0.665, 17.047], [8.784, 0.45, 24.608], [7.488, 1.128, 20.543], [8.782, 3.942, 24.604], [4.679, 9.188, 24.172], [5.952, 0.672, 19.48], [0.68, 9.186, 22.597], [8.631, 6.651, 18.745], [9.209, 5.756, 20.792], [2.573, 7.978, 20.869], [0.723, 3.945, 24.547], [6.241, 9.128, 19.889], [0.448, 1.743, 16.452], [1.854, 3.887, 20.973], [3.208, 9.19, 22.784], [7.794, 7.202, 20.992], [4.978, 6.89, 20.424], [1.422, 5.085, 19.35], [8.46, 2.194, 22.785], [0.724, 0.443, 24.547], [7.346, 7.443, 23.075], [9.994, 4.266, 19.64], [3.532, 7.441, 24.599], [9.931, 9.192, 24.184], [4.276, 1.458, 15.35], [8.459, 9.195, 22.797], [3.204, 5.692, 22.783], [4.43, 8.882, 20.895], [0.687, 2.192, 22.591], [3.778, 3.275, 16.358], [9.886, 1.627, 19.512], [0.678, 5.696, 22.595], [3.211, 2.19, 22.79], [5.973, 3.948, 24.547], [8.147, 2.912, 19.387], [3.533, 0.439, 24.603], [5.181, 8.662, 16.446], [1.424, 10.473, 18.589], [0.353, 6.809, 14.459], [3.328, 5.541, 19.3], [7.346, 0.444, 23.08], [5.897, 7.92, 14.572], [8.458, 5.694, 22.794], [5.972, 7.438, 24.543], [5.94, 5.988, 14.028], [7.343, 3.944, 23.075], [1.061, 8.86, 20.04], [4.679, 2.191, 24.179], [4.313, 0.278, 20.479], [5.933, 2.198, 22.596], [0.376, 6.778, 20.135], [0.722, 7.444, 24.556], [5.933, 9.187, 22.59], [2.094, 3.941, 23.074], [2.096, 0.44, 23.076], [10.496, 0.521, 14.0], [1.221, 3.745, 14.682], [7.448, 9.029, 13.899], [5.811, 3.809, 17.315], [7.823, 4.198, 17.687], [9.405, 7.689, 18.176], [3.291, 7.649, 16.446], [9.946, 0.404, 17.95], [4.829, 10.119, 15.215], [4.156, 8.496, 18.43], [7.944, 5.978, 16.665], [1.191, 9.892, 16.299], [6.754, 7.573, 17.24], [4.582, 5.903, 19.522], [6.405, 1.486, 13.018], [9.638, 4.566, 13.863], [1.714, 3.049, 18.603], [1.349, 1.216, 12.711], [1.312, 5.266, 17.194], [3.078, 7.971, 17.795], [5.317, 1.904, 13.669], [1.135, 7.102, 16.219], [0.322, 3.917, 13.724], [2.04, 0.009, 17.357], [6.609, 0.098, 12.627], [2.686, 7.823, 11.876], [8.17, 6.678, 14.446], [4.129, 5.983, 13.135], [1.797, 7.898, 18.243], [9.731, 7.394, 16.888]]}, "structure_after_r2SCAN": {"cell_angstrom": [10.5, 10.5, 30.0], "elements": "Si O O O O O O Si O Si O O Si O Si Si O O O O O O O Si O Si Si Si O Si O O Si O Si O O O Si Si O O O O O O Si Si O O O O O O Si Si O O O O O Si Si O O O O Si O Si O Si Hf O O Hf O O Hf Hf Hf O O Hf O O Hf O O O O O O Hf Hf O O Hf O O O O O O O O Hf O O Hf O O Hf Hf O O Hf O O O O O O Hf O Hf O O O Hf O O O Hf Hf Hf Hf O O O O O Hf Hf O O Sc Sc O B O Sc O O Sc O O B B O O Sc O B O Sc B B O O O O O O", "tags": "111010101010111010011001010101100011111010010110000111001101001101000001211112221112221121212212111211121112221221221211222121111212212121212222111111111111111111111111111111", "positions_angstrom": [[6.772, 3.619, 11.627], [2.273, 1.165, 14.404], [6.103, 1.956, 16.017], [4.388, 4.452, 6.276], [2.847, 2.647, 11.897], [7.135, 4.186, 6.209], [2.272, 5.186, 11.222], [8.097, 5.47, 6.585], [7.347, 2.325, 12.431], [2.338, 1.19, 6.021], [6.526, 0.911, 9.995], [5.652, 2.505, 7.654], [5.637, 7.41, 9.843], [7.041, 6.593, 10.037], [7.033, 0.699, 16.458], [0.326, 8.301, 8.646], [9.533, 6.445, 11.945], [5.387, 7.601, 8.254], [7.51, 8.94, 7.187], [7.69, 10.261, 15.321], [6.154, 5.144, 15.65], [2.685, 3.723, 7.989], [7.8, 0.941, 7.778], [1.714, 3.692, 11.263], [9.202, 10.196, 5.632], [5.892, 10.364, 11.09], [0.176, 9.542, 5.963], [1.68, 8.883, 11.186], [9.549, 5.746, 5.884], [4.131, 2.076, 11.03], [2.011, 10.428, 11.441], [5.148, 8.707, 5.992], [6.307, 1.23, 8.426], [0.181, 9.492, 7.578], [0.905, 0.604, 15.163], [5.278, 3.202, 11.076], [9.548, 8.082, 9.664], [4.443, 6.542, 10.49], [7.349, 5.175, 9.298], [5.132, 10.328, 6.249], [8.181, 1.239, 17.462], [1.743, 5.409, 6.049], [5.978, 4.854, 8.49], [0.22, 8.728, 11.845], [0.517, 6.892, 7.856], [3.602, 1.908, 9.517], [3.378, 6.35, 11.705], [0.481, 6.482, 6.282], [0.49, 7.967, 5.496], [2.345, 2.781, 5.563], [3.814, 0.568, 5.703], [5.743, 8.851, 10.604], [1.617, 8.583, 9.58], [0.498, 3.356, 12.309], [2.765, 4.144, 6.418], [6.256, 7.944, 6.924], [7.678, 3.964, 10.315], [6.744, 4.921, 12.525], [8.501, 5.274, 8.16], [4.477, 0.558, 11.42], [6.557, 0.323, 5.586], [7.849, 10.387, 6.517], [9.518, 6.187, 13.567], [8.14, 8.614, 12.018], [1.267, 0.123, 5.391], [1.237, 2.889, 9.903], [5.297, 0.058, 7.874], [2.272, 2.344, 8.734], [1.971, 1.234, 7.604], [5.749, 4.013, 7.1], [7.004, 6.656, 6.305], [9.404, 7.956, 11.307], [9.787, 2.015, 24.03], [6.016, 2.521, 18.719], [7.719, 4.028, 20.747], [6.604, 7.259, 19.176], [1.537, 0.086, 20.851], [3.389, 3.764, 24.456], [1.947, 7.263, 22.935], [4.538, 5.512, 24.023], [1.775, 3.316, 16.512], [6.045, 10.271, 17.407], [9.643, 8.817, 18.624], [9.785, 5.515, 24.038], [5.787, 5.514, 22.438], [5.829, 0.262, 24.404], [1.093, 1.923, 20.198], [5.537, 5.459, 18.55], [8.637, 7.266, 24.465], [3.106, 0.631, 16.927], [8.641, 0.272, 24.465], [7.43, 1.034, 20.328], [8.638, 3.763, 24.46], [4.536, 9.01, 24.028], [5.836, 0.608, 19.361], [0.537, 9.008, 22.453], [8.55, 6.596, 18.597], [9.108, 5.618, 20.671], [2.485, 7.854, 20.686], [0.58, 3.766, 24.403], [6.146, 9.062, 19.758], [0.401, 1.642, 16.325], [1.739, 3.732, 20.832], [3.065, 9.012, 22.641], [7.686, 7.058, 20.852], [4.898, 6.814, 20.281], [1.341, 4.968, 19.237], [8.316, 2.016, 22.641], [0.581, 0.265, 24.403], [7.202, 7.265, 22.931], [9.894, 4.182, 19.456], [3.389, 7.263, 24.455], [9.788, 9.014, 24.04], [4.238, 1.422, 15.219], [8.315, 9.017, 22.654], [3.061, 5.513, 22.64], [4.324, 8.788, 20.771], [0.544, 2.014, 22.447], [3.726, 3.233, 16.216], [9.851, 1.52, 19.364], [0.535, 5.518, 22.451], [3.068, 2.012, 22.646], [5.83, 3.77, 24.403], [8.097, 2.803, 19.226], [3.39, 0.261, 24.459], [5.136, 8.63, 16.329], [1.384, 10.408, 18.446], [0.325, 6.764, 14.318], [3.251, 5.419, 19.215], [7.203, 0.266, 22.937], [5.858, 7.91, 14.446], [8.314, 5.516, 22.65], [5.829, 7.26, 24.399], [5.915, 5.978, 13.94], [7.2, 3.766, 22.931], [0.978, 8.741, 19.901], [4.536, 2.013, 24.036], [4.202, 0.183, 20.373], [5.79, 2.019, 22.453], [0.281, 6.663, 20.003], [0.579, 7.265, 24.413], [5.79, 9.009, 22.446], [1.951, 3.763, 22.93], [1.952, 0.262, 22.932], [10.459, 0.418, 13.894], [1.096, 3.66, 14.59], [7.448, 8.974, 13.83], [5.73, 3.764, 17.19], [7.752, 4.142, 17.539], [9.356, 7.601, 18.03], [3.271, 7.548, 16.301], [9.896, 0.318, 17.802], [4.778, 10.085, 15.091], [4.085, 8.454, 18.281], [7.907, 5.9, 16.572], [1.21, 9.811, 16.152], [6.703, 7.539, 17.1], [4.501, 5.818, 19.388], [6.407, 1.476, 12.962], [9.543, 4.557, 13.76], [1.658, 2.932, 18.464], [1.226, 1.202, 12.6], [1.278, 5.172, 17.072], [3.026, 7.892, 17.642], [5.283, 1.897, 13.539], [1.122, 6.991, 16.1], [0.218, 3.89, 13.636], [2.019, -0.054, 17.229], [6.613, 0.097, 12.574], [2.657, 7.788, 11.872], [8.128, 6.707, 14.299], [4.101, 5.91, 13.066], [1.741, 7.812, 18.073], [9.711, 7.276, 16.756]]}, "run_times": ["melt and quench of 2 cells with the learned potential PET-MAD, 64 runs (174 atoms): 3,039 to 5,379 s each on 4 vCPUs (AMD EPYC).", "r²SCAN relaxation, 127 runs (174 atoms): 98 to 826 s each on 16 vCPUs (AMD EPYC, Intel Xeon).", "HSE06 single point, 4 runs (174 atoms): 584 to 919 s each on 16 vCPUs (AMD EPYC, Intel Xeon)."]}